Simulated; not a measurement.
{"subject": "A step of wet etching: the Ge–Si bond of Ge(SiH₃)(OH)₂–SiH₃, attacked in water by HF₂⁻, with 1 further water molecule", "context": "The cluster is a free molecule that stands for one site of SiGe, with no lattice to hold it. The etchant is met in buffered and dilute HF. Clusters and etchants are crossed systematically, so this needn't be a workable etch, and one step's rate isn't a film's etch rate.", "cluster_smiles": "[OH][Ge:1]([OH])([SiH3])[SiH3:2]", "etchant_smiles": "[F-:3].F", "numbered_atoms": "1 is the centre, 2 leaves it, and 3 or an atom like it attacks. Protons on N, O, S and halogens are free to move, so the names are of the starting forms.", "total_charge": -1, "method": {"search": "A learned potential (OrbMol-v2), with a correction for the solvent that we fitted to DFT, searched at random for the complexes, intermediates and saddles, with protons passing directly or by way of the other molecules. It kept only paths on which the named etchant breaks the named bond, though a water may bind the centre too, and which leave the cluster's other bonds whole. So an attack by another of the molecules, on another bond or on a capping group may be faster. Most of that search ran on a quicker network that we taught to copy the potential, which then refined the lowest. All structures are closed shells, so no path by way of radicals, or of the solid's own electrons and holes, was searched.", "structures_and_vibrations": "B3LYP-D4 in PySCF, in a C-PCM continuum of water with SMD's radii (but at least 2 Å for metals), then converged the lowest candidates, followed each saddle downhill to both its ends by relaxations in short steps, and gave the vibrations, by differences of its forces. Its basis is def2-SVP on H to F, and def2-TZVP on heavier atoms without the main groups' f functions, with diffuse functions on N, chalcogens and halogens. Every structure, vibration and energy here is from DFT or beyond. ", "energies": "Final energies are single points by PySCF, in the def2-TZVPD basis with density fitting, in SMD's continuum of water at 25 °C, with SMD18's radii for Br and I and at least 2 Å for each metal. Elements past Kr have def2's scalar-relativistic core potentials, and there is no other relativity, no spin–orbit coupling and no counterpoise correction. The second continuum is C-PCM, with 1.2 times the van der Waals radii (1.32 Å for H, and at least 2.4 Å for metals) and no surface tensions. The values in a vacuum are on the same structures. There most ions with two or more negative charges don't bind their last electrons, which only the basis holds in. CCSD(T) is a composite estimate of its basis limit in a vacuum, with ωB97M-V's solvation energy added: Hartree–Fock in quadruple zeta, MP2's correlation extrapolated from triple and quadruple zeta (both by PySCF), and Psi4's DLPNO-CCSD(T) less its local MP2 in triple zeta, with its normal cut-offs, but for a tight one on pairs and looser ones on triples. The bases are jun-cc-pV(n+d)Z for H, B to F and Al to Cl, cc-pwCVnZ for the d block, and aug-cc-pwCVnZ less its highest diffuse shell for the heavier p block, with core potentials from Cu on. The d block's outer cores and the heavier p block's d shells are correlated, and other cores are frozen. On 14 small reactions of ours, the local approximation was 0.014 eV (0.6% of their mean size) from canonical CCSD(T) on average, and at most 0.04 eV (3%), and bound every complex a little too weakly.", "charges_and_bond_orders": "Charges, Wiberg's bond orders (both in intrinsic atomic orbitals) and frontier levels are ωB97M-V's in SMD. Atoms are numbered by their lines in that point's own structure, and angles are in degrees.", "free_energies": "A free energy adds to each method's energy the zero-point and thermal terms of a rigid rotor and harmonic oscillator, with Grimme's free-rotor entropy for soft modes, at 1 mol/L. Each state is the lowest arrangement that was found for it, with no symmetry number or entropy of conformers, so values are for one bond. Changes of conformer and of hydrogen bonds, the moves of protons away from an intermediate's centre or within the reactants' and products' complexes, and a metal's uptake of water are all taken to be fast.", "barriers_and_rates": "The barrier is the largest rise in free energy along the path, from the separate reactants, their complex, or any intermediate that is reached before that rise's top. B3LYP-D4, with estimated thermal terms, judges which minima off the path are so reached. But where such a minimum seemed deep enough to raise the barrier, and its way in lay within about 30 kJ/mol of that top, ωB97M-V at 25 °C settles it for all methods. Every method's barrier is along the path that is lowest by ωB97M-V, which needn't be its own lowest. Rates are Eyring's, with no tunnelling or recrossing. The continuum is that of pure water at 25 °C at every temperature, which is a rough stand-in for a hot or concentrated bath, and its own entropy is counted in the energy. Bringing molecules together costs a gas's entropy here, so a barrier from the separate reactants probably grows too fast with temperature, by roughly 15 kJ/mol in 100 K, and these rates give no reliable activation energy."}, "known_errors": "These calculations missed their check against measurements, in every method. On 31 measured rates of molecules in water, ωB97M-V's barriers are 13 kJ/mol (17%) off on average, which is over a hundredfold in rate. It orders 49 of 53 clearly different pairs of molecules' rates rightly, but its differences are about as far off as the measured ones are large. Against 19 etch rates of Si, Ge and their compounds, each taken as one site's barrier, it's 27 kJ/mol (30%) off, and orders only 16 of 21 clear pairs rightly, so it doesn't predict selectivities. Its 22 activation energies are 30 kJ/mol (51%) too low on average. No molecule tested an oxidation, fluoride's attack on Si, or any bond of Si or Ge but Si–O, and nothing tested HfO₂, ZrO₂, a low-k film or any III–V compound but AlN. For bonds of Ge, ωB97M-V rightly makes SiGe slower than Si in TMAH, but with a barrier 40 kJ/mol (46%) too high. That of Ge in H₂O₂ is 57 (83%) too high, which wrongly makes it slower than Si there, though it really etches far faster. The continuum alone hydrates a small ion too weakly, so with few waters the separate reactants lie too high, by tens of kJ/mol where there are none, and the levels above them are too low. The barrier can still be much higher, with so little water to carry a proton or hydrate the group that leaves. In our own tests, three new searches in place of the one, with an earlier and less thorough way of following them up, moved 102 barriers by 4 kJ/mol (6%) on average, 13 of them by over 10, and by at most 26. Converging and vibrating the structures again in a triple-zeta basis on every atom moved 21 smaller cases' barriers by 1.2 kJ/mol (1.4%) on average, and by at most 4. The forces leave out the grid's response. Adding it, on a finer grid, moved 34 structures' free energies by 0.3 kJ/mol on average (0.4% of a typical barrier), and by at most 3.", "separate_reactants": {"about": "The zero of every level is the cluster alone at 1 mol/L, and the etchant together with its waters at 1 mol/L, each in the continuum.", "cluster": {"centre": "Ge2", "centre's_charge": 0.85, "centre's_neighbours": [{"atoms": "Ge2–Si5", "group": "SiH₃, which leaves", "length_ang": 2.409, "bond_order": 0.93, "charge": 0.41}, {"atoms": "Ge2–O1", "group": "OH", "length_ang": 1.83, "bond_order": 0.74, "charge": -0.89, "hydrogen_bonds_accepted": 0, "angle_from_the_leaving_atom": 109}, {"atoms": "Ge2–O3", "group": "OH", "length_ang": 1.83, "bond_order": 0.74, "charge": -0.89, "hydrogen_bonds_accepted": 0, "angle_from_the_leaving_atom": 110}, {"atoms": "Ge2–Si4", "group": "SiH₃", "length_ang": 2.398, "bond_order": 0.96, "charge": 0.44, "angle_from_the_leaving_atom": 123}], "highest_filled_eV": -9.511, "lowest_empty_eV": 0.824}, "etchant_with_its_waters": {"molecules": "HF₂⁻ + H₂O", "highest_filled_eV": -11.22, "imaginary_modes_counted_as_real_per_cm": ["16i"]}}, "mechanism": "associative: the centre takes a new group, and the bond breaks afterwards", "lowest_path_found": [{"point": "the reactants' complex", "molecules": "GeSi₂H₈O₂ + HF₂⁻ + H₂O", "free_energy_at_25_C_kJ_per_mol": {"ωB97M-V": 14.0, "PBE0-D3(BJ)": 11.5, "r²SCAN-D4": 6.2, "LC-ωPBE-D3(BJ)": 17.4, "CCSD(T)": 16.6, "ωB97M-V in C-PCM": 12.3}, "energy_without_thermal_terms_by_ωB97M-V_kJ_per_mol": -42.6, "centre": "Ge2", "centre's_charge": 0.85, "centre's_neighbours": [{"atoms": "Ge2–Si5", "group": "SiH₃, which leaves", "length_ang": 2.398, "bond_order": 0.96, "charge": 0.43}, {"atoms": "Ge2–O1", "group": "OH", "length_ang": 1.82, "bond_order": 0.76, "charge": -0.91, "hydrogen_bonds_accepted": 0, "angle_from_the_leaving_atom": 104}, {"atoms": "Ge2–O3", "group": "OH", "length_ang": 1.821, "bond_order": 0.76, "charge": -0.91, "hydrogen_bonds_accepted": 0, "angle_from_the_leaving_atom": 105}, {"atoms": "Ge2–Si4", "group": "SiH₃", "length_ang": 2.41, "bond_order": 0.93, "charge": 0.39, "angle_from_the_leaving_atom": 121}], "imaginary_modes_counted_as_real_per_cm": ["12i"]}, {"point": "saddle 1", "what": "Between the two ends of its descents, Ge2–F6 forms.", "unstable_mode_per_cm": "61i", "that_mode_mostly_changes": ["Ge2–F6"], "free_energy_at_25_C_kJ_per_mol": {"ωB97M-V": 49.8, "PBE0-D3(BJ)": 55.4, "r²SCAN-D4": 45.5, "LC-ωPBE-D3(BJ)": 56.9, "CCSD(T)": 57.0, "ωB97M-V in C-PCM": 51.6}, "energy_without_thermal_terms_by_ωB97M-V_kJ_per_mol": -13.3, "centre": "Ge2", "centre's_charge": 0.86, "centre's_neighbours": [{"atoms": "Ge2–Si5", "group": "SiH₃, which leaves", "length_ang": 2.401, "bond_order": 0.93, "charge": 0.41}, {"atoms": "Ge2–O1", "group": "OH", "length_ang": 1.836, "bond_order": 0.73, "charge": -0.89, "hydrogen_bonds_accepted": 0, "angle_from_the_leaving_atom": 110}, {"atoms": "Ge2–O3", "group": "OH", "length_ang": 1.867, "bond_order": 0.64, "charge": -0.81, "hydrogen_bonds_accepted": 1, "angle_from_the_leaving_atom": 111}, {"atoms": "Ge2–Si4", "group": "SiH₃", "length_ang": 2.391, "bond_order": 0.95, "charge": 0.45, "angle_from_the_leaving_atom": 122}, {"atoms": "Ge2–F6", "group": "F", "length_ang": 2.635, "bond_order": 0.09, "charge": -0.75, "hydrogen_bonds_accepted": 2, "angle_from_the_leaving_atom": 81}]}, {"point": "intermediate 1", "what": "an adduct", "molecules": "GeSi₂H₈O₂F⁻ + HF + H₂O", "free_energy_at_25_C_kJ_per_mol": {"ωB97M-V": 33.8, "PBE0-D3(BJ)": 40.6, "r²SCAN-D4": 29.4, "LC-ωPBE-D3(BJ)": 43.0, "CCSD(T)": 46.2, "ωB97M-V in C-PCM": 29.5}, "energy_without_thermal_terms_by_ωB97M-V_kJ_per_mol": -24.7, "centre": "Ge2", "centre's_charge": 0.89, "centre's_neighbours": [{"atoms": "Ge2–Si5", "group": "SiH₃, which leaves", "length_ang": 2.392, "bond_order": 0.93, "charge": 0.41}, {"atoms": "Ge2–O1", "group": "OH", "length_ang": 1.973, "bond_order": 0.51, "charge": -0.82, "hydrogen_bonds_accepted": 1, "angle_from_the_leaving_atom": 99}, {"atoms": "Ge2–O3", "group": "OH", "length_ang": 1.831, "bond_order": 0.72, "charge": -0.9, "hydrogen_bonds_accepted": 0, "angle_from_the_leaving_atom": 115}, {"atoms": "Ge2–Si4", "group": "SiH₃", "length_ang": 2.391, "bond_order": 0.94, "charge": 0.41, "angle_from_the_leaving_atom": 127}, {"atoms": "Ge2–F6", "group": "F", "length_ang": 2.116, "bond_order": 0.28, "charge": -0.68, "hydrogen_bonds_accepted": 1, "angle_from_the_leaving_atom": 83}]}, {"point": "held point 1", "what": "No lower saddle was found for this part, in which Ge2–Si5 breaks. In its place this is the structure relaxed with Ge2–Si5 held apart, from which DFT falls to the bonded side when it's let go.", "force_left_on_that_bond_eV_per_ang": 0.13, "free_energy_at_25_C_kJ_per_mol": {"ωB97M-V": 129.8, "PBE0-D3(BJ)": 131.9, "r²SCAN-D4": 127.1, "LC-ωPBE-D3(BJ)": 149.9, "CCSD(T)": 139.7, "ωB97M-V in C-PCM": 124.7}, "energy_without_thermal_terms_by_ωB97M-V_kJ_per_mol": 74.6, "centre": "Ge2", "centre's_charge": 1.37, "centre's_neighbours": [{"atoms": "Ge2–Si5", "group": "SiH₃, which leaves", "length_ang": 3.906, "bond_order": 0.04, "charge": -0.28}, {"atoms": "Ge2–O1", "group": "OH", "length_ang": 1.805, "bond_order": 0.73, "charge": -0.82, "hydrogen_bonds_accepted": 1, "angle_from_the_leaving_atom": 93}, {"atoms": "Ge2–O3", "group": "OH", "length_ang": 1.791, "bond_order": 0.77, "charge": -0.87, "hydrogen_bonds_accepted": 0, "angle_from_the_leaving_atom": 69}, {"atoms": "Ge2–Si4", "group": "SiH₃", "length_ang": 2.397, "bond_order": 0.91, "charge": 0.43, "angle_from_the_leaving_atom": 70}, {"atoms": "Ge2–F6", "group": "F", "length_ang": 1.785, "bond_order": 0.61, "charge": -0.59, "hydrogen_bonds_accepted": 0, "angle_from_the_leaving_atom": 166}]}, {"point": "intermediate 2", "what": "an intermediate with the bond broken and a new group on the centre", "molecules": "GeSiH₅O₂F + SiH₃⁻ + HF + H₂O", "free_energy_at_25_C_kJ_per_mol": {"ωB97M-V": 118.7, "PBE0-D3(BJ)": 119.7, "r²SCAN-D4": 111.5, "LC-ωPBE-D3(BJ)": 137.3, "CCSD(T)": 127.8, "ωB97M-V in C-PCM": 113.4}, "energy_without_thermal_terms_by_ωB97M-V_kJ_per_mol": 74.7, "centre": "Ge2", "centre's_charge": 1.36, "centre's_neighbours": [{"atoms": "Ge2–Si5", "group": "SiH₃, which leaves", "length_ang": 4.143, "bond_order": 0, "charge": -0.23}, {"atoms": "Ge2–O1", "group": "OH", "length_ang": 1.775, "bond_order": 0.84, "charge": -0.89, "hydrogen_bonds_accepted": 0, "angle_from_the_leaving_atom": 129}, {"atoms": "Ge2–O3", "group": "OH", "length_ang": 1.799, "bond_order": 0.74, "charge": -0.81, "hydrogen_bonds_accepted": 1, "angle_from_the_leaving_atom": 47}, {"atoms": "Ge2–Si4", "group": "SiH₃", "length_ang": 2.389, "bond_order": 0.92, "charge": 0.44, "angle_from_the_leaving_atom": 69}, {"atoms": "Ge2–F6", "group": "F", "length_ang": 1.798, "bond_order": 0.58, "charge": -0.6, "hydrogen_bonds_accepted": 0, "angle_from_the_leaving_atom": 123}], "imaginary_modes_counted_as_real_per_cm": ["36i", "12i"]}, {"point": "saddle 2", "what": "Between the two ends of its descents, H17 moves from O3 to Si5, H18 moves from O8 to O3 and H19 moves from F7 to O8.", "unstable_mode_per_cm": "1071i", "that_mode_mostly_changes": ["O3–H17", "Si5–H17"], "free_energy_at_25_C_kJ_per_mol": {"ωB97M-V": 127.9, "PBE0-D3(BJ)": 123.9, "r²SCAN-D4": 109.8, "LC-ωPBE-D3(BJ)": 141.9, "CCSD(T)": 136.9, "ωB97M-V in C-PCM": 123.2}, "energy_without_thermal_terms_by_ωB97M-V_kJ_per_mol": 86.3, "centre": "Ge2", "centre's_charge": 1.35, "centre's_neighbours": [{"atoms": "Ge2–Si5", "group": "SiH₃, which leaves", "length_ang": 4.083, "bond_order": 0, "charge": -0.06}, {"atoms": "Ge2–O1", "group": "OH", "length_ang": 1.791, "bond_order": 0.8, "charge": -0.89, "hydrogen_bonds_accepted": 0, "angle_from_the_leaving_atom": 138}, {"atoms": "Ge2–O3", "group": "OH", "length_ang": 1.764, "bond_order": 0.86, "charge": -0.9, "hydrogen_bonds_accepted": 1, "angle_from_the_leaving_atom": 44}, {"atoms": "Ge2–Si4", "group": "SiH₃", "length_ang": 2.39, "bond_order": 0.92, "charge": 0.42, "angle_from_the_leaving_atom": 74}, {"atoms": "Ge2–F6", "group": "F", "length_ang": 1.81, "bond_order": 0.56, "charge": -0.61, "hydrogen_bonds_accepted": 0, "angle_from_the_leaving_atom": 116}], "other_changing_bonds": [{"atoms": "O3–H17", "length_ang": 1.19, "bond_order": 0.43}, {"atoms": "Si5–H17", "length_ang": 1.891, "bond_order": 0.49}, {"atoms": "F7–H19", "length_ang": 1.039, "bond_order": 0.52}, {"atoms": "O8–H19", "length_ang": 1.358, "bond_order": 0.3}]}, {"point": "the products' complex", "molecules": "GeSiH₅O₂F₂⁻ + SiH₄ + H₂O", "free_energy_at_25_C_kJ_per_mol": {"ωB97M-V": -37.7, "PBE0-D3(BJ)": -9.4, "r²SCAN-D4": -32.3, "LC-ωPBE-D3(BJ)": -20.5, "CCSD(T)": -20.1, "ωB97M-V in C-PCM": -33.6}, "energy_without_thermal_terms_by_ωB97M-V_kJ_per_mol": -90.0, "centre": "Ge2", "centre's_charge": 1.39, "centre's_neighbours": [{"atoms": "Ge2–Si5", "group": "SiH₄, which leaves", "length_ang": 4.219, "bond_order": 0, "charge": 0.58}, {"atoms": "Ge2–O1", "group": "OH", "length_ang": 1.814, "bond_order": 0.72, "charge": -0.88, "hydrogen_bonds_accepted": 0}, {"atoms": "Ge2–O3", "group": "OH", "length_ang": 1.817, "bond_order": 0.72, "charge": -0.89, "hydrogen_bonds_accepted": 0}, {"atoms": "Ge2–Si4", "group": "SiH₃", "length_ang": 2.387, "bond_order": 0.9, "charge": 0.38}, {"atoms": "Ge2–F6", "group": "F", "length_ang": 1.873, "bond_order": 0.47, "charge": -0.67, "hydrogen_bonds_accepted": 0}, {"atoms": "Ge2–F7", "group": "F", "length_ang": 1.996, "bond_order": 0.36, "charge": -0.66, "hydrogen_bonds_accepted": 1}]}], "barrier": {"at_25_C_kJ_per_mol": {"ωB97M-V": 129.8, "PBE0-D3(BJ)": 131.9, "r²SCAN-D4": 127.1, "LC-ωPBE-D3(BJ)": 149.9, "CCSD(T)": 139.7, "ωB97M-V in C-PCM": 124.7}, "range_over_the_methods_kJ_per_mol": 25.2, "that_range_as_percent_of_ωB97M-V's_barrier": 19, "by_ωB97M-V_it_runs": "from the separate reactants to held point 1", "its_parts_by_ωB97M-V_kJ_per_mol": {"energy_in_a_vacuum": -27.0, "the_continuum": 101.5, "zero_point_energy": 4.4, "thermal_enthalpy": -0.9, "minus_T_times_entropy": 51.6}, "the_same_rise_by_the_structures'_B3LYP-D4_kJ_per_mol": 150.2}, "rates": [{"celsius": 25, "barrier_by_ωB97M-V_kJ_per_mol": 129.8, "log10_of_the_rate_per_second_with_1_mol_per_L_of_etchant": {"ωB97M-V": -9.9, "PBE0-D3(BJ)": -10.3, "r²SCAN-D4": -9.5, "LC-ωPBE-D3(BJ)": -13.5, "CCSD(T)": -11.7, "ωB97M-V in C-PCM": -9.0}, "log10_of_the_dilute_rate_constant_from_the_separate_reactants_by_ωB97M-V_L_per_mol_s": -9.9}, {"celsius": 80, "barrier_by_ωB97M-V_kJ_per_mol": 139.3, "log10_of_the_rate_per_second_with_1_mol_per_L_of_etchant": {"ωB97M-V": -7.7, "PBE0-D3(BJ)": -8.1, "r²SCAN-D4": -7.3, "LC-ωPBE-D3(BJ)": -10.7, "CCSD(T)": -9.2, "ωB97M-V in C-PCM": -7.0}}], "other_minima": [{"point": "intermediate 3", "what": "an adduct", "molecules": "GeSi₂H₉O₂F + F⁻ + H₂O", "free_energy_at_25_C_kJ_per_mol": {"ωB97M-V": 33.0, "PBE0-D3(BJ)": 40.6, "r²SCAN-D4": 31.8, "LC-ωPBE-D3(BJ)": 42.4, "CCSD(T)": 44.3, "ωB97M-V in C-PCM": 31.2}, "energy_without_thermal_terms_by_ωB97M-V_kJ_per_mol": -30.8, "centre": "Ge2", "centre's_charge": 0.9, "centre's_neighbours": [{"atoms": "Ge2–Si5", "group": "SiH₃, which leaves", "length_ang": 2.398, "bond_order": 0.94, "charge": 0.43}, {"atoms": "Ge2–O1", "group": "OH₂", "length_ang": 2.413, "bond_order": 0.2, "charge": -0.79, "hydrogen_bonds_accepted": 0, "angle_from_the_leaving_atom": 81}, {"atoms": "Ge2–O3", "group": "OH", "length_ang": 1.832, "bond_order": 0.72, "charge": -0.85, "hydrogen_bonds_accepted": 1, "angle_from_the_leaving_atom": 112}, {"atoms": "Ge2–Si4", "group": "SiH₃", "length_ang": 2.396, "bond_order": 0.94, "charge": 0.43, "angle_from_the_leaving_atom": 128}, {"atoms": "Ge2–F6", "group": "F", "length_ang": 1.871, "bond_order": 0.5, "charge": -0.65, "hydrogen_bonds_accepted": 0, "angle_from_the_leaving_atom": 99}]}], "net_reaction": {"about": "That bond's reaction with the neutral reagent, between separate molecules in the continuum with no explicit water, each at 1 mol/L but for water, which is pure. Against eight measured equilibria, ωB97M-V's net reactions are 28 kJ/mol (109%) too favourable for the four in which HF replaces a borate's OH, and 6 (47%) off on average for the rest. Against the NBS tables (Wagman et al., J. Phys. Chem. Ref. Data 11, Suppl. 2, 1982), ωB97M-V in SMD hydrates a lone HF 14 kJ/mol (43%) too weakly, and a water 4 kJ/mol (16%) too strongly, which by itself makes the side with HF too high.", "smiles": "F + [OH][Ge]([OH])([SiH3])[SiH3] >> [OH][Ge]([OH])([F])[SiH3] + [SiH4]", "free_energy_at_25_C_kJ_per_mol": {"ωB97M-V": -73.9, "PBE0-D3(BJ)": -56.6, "r²SCAN-D4": -72.8, "LC-ωPBE-D3(BJ)": -64.5, "CCSD(T)": -65.0, "ωB97M-V in C-PCM": -73.4}, "energy_without_thermal_terms_by_ωB97M-V_kJ_per_mol": -66.2}, "other_saddles_or_held_points": {"about": "These are the structures' own B3LYP-D4 energies, with no thermal terms, above the reactants' complex. None is on the paths above.", "list": [{"between": ["the reactants' complex", "intermediate 3"], "is_a_saddle": true, "energy_kJ_per_mol": 47.7, "changing_bonds_ang": ["O–H 1.42", "Ge–F 2.94", "F–H 1.01"]}, {"between": ["intermediate 2", "a side reaction's product"], "is_a_saddle": true, "energy_kJ_per_mol": 144.0, "changing_bonds_ang": ["O–H 1.45", "Ge–Si 3.53", "F–H 1.00"]}, {"between": ["intermediate 3", "intermediate 2"], "is_a_saddle": true, "energy_kJ_per_mol": 144.2, "changing_bonds_ang": ["O–H 1.46", "Ge–Si 3.43", "F–H 1.00"]}, {"between": ["the reactants' complex", "the products' complex"], "is_a_saddle": true, "energy_kJ_per_mol": 156.9, "changing_bonds_ang": ["Ge–Si 3.09", "Ge–F 1.88", "Si–H 2.10", "F–H 1.00"]}]}, "starts_in_the_search": 8700, "doubts": ["Some of these results are doubtful; see the notes after them."], "series": ["Ge–SiH₃, with OH or SiH₃ on the centre, in which what changes is the number of SiH₃ groups on the centre", "Ge(SiH₃)–SiH₃, with H or OH on the centre, in which what changes is the number of OH groups on the centre", "Ge(SiH₃)–SiH₃, with OH or F on the centre, in which what changes is the number of F groups on the centre", "M(OH)₂ with two M′H₃ groups, one of which leaves, in which what changes is the elements M and M′", "Ge(SiH₃)(OH)₂–SiH₃ with each etchant"], "structures_ang": {"the separate cluster": ["O -0.869 -1.745 0.795", "Ge -0.064 -0.153 0.389", "O 0.074 0.758 1.970", "Si 2.197 -0.765 -0.128", "Si -1.464 1.079 -1.136", "H -1.830 -1.659 0.901", "H -0.764 1.171 2.234", "H 2.761 -1.532 1.010", "H 2.994 0.466 -0.354", "H 2.204 -1.599 -1.355", "H -0.835 2.392 -1.423", "H -1.609 0.303 -2.392", "H -2.795 1.282 -0.510"], "the reactants' complex": ["O 0.389 1.429 -1.117", "Ge 0.982 0.286 0.169", "O 1.371 -1.288 -0.663", "Si -0.749 -0.090 1.802", "Si 3.110 1.177 0.822", "F -0.832 -2.802 -0.716", "F -2.529 -1.680 -1.751", "O -2.242 0.954 -1.767", "H -0.560 1.265 -1.347", "H 0.576 -1.871 -0.708", "H -2.039 -0.391 1.138", "H -0.357 -1.225 2.676", "H -0.900 1.133 2.632", "H 4.000 1.250 -0.365", "H 2.927 2.537 1.389", "H 3.723 0.295 1.847", "H -1.679 -2.248 -1.230", "H -2.816 1.298 -1.066", "H -2.375 -0.027 -1.747"], "saddle 1": ["O -2.250 0.962 1.216", "Ge -0.573 0.661 0.532", "O -0.335 -1.104 1.095", "Si 0.893 2.037 1.825", "Si -0.644 0.786 -1.865", "F 1.818 -0.302 -0.016", "F -1.217 -2.902 -0.259", "O 1.561 -2.453 -1.470", "H -2.947 0.541 0.689", "H 0.632 -1.189 0.903", "H 1.655 1.186 2.771", "H 0.111 3.038 2.598", "H 1.823 2.753 0.919", "H 0.546 1.526 -2.349", "H -0.668 -0.575 -2.450", "H -1.870 1.517 -2.282", "H -0.887 -2.129 0.322", "H 1.690 -1.614 -0.943", "H 0.663 -2.739 -1.236"], "intermediate 1": ["O -0.066 0.332 -2.210", "Ge 0.144 0.166 -0.254", "O -1.675 0.102 -0.052", "Si 1.256 -1.949 -0.319", "Si 1.125 2.300 0.199", "F 0.339 -0.085 1.837", "F -1.151 -1.430 -3.401", "O -2.034 -0.030 2.876", "H -0.478 1.170 -2.471", "H -1.926 0.041 0.890", "H 0.427 -2.948 0.405", "H 1.488 -2.436 -1.704", "H 2.570 -1.833 0.364", "H 0.301 3.010 1.211", "H 1.219 3.150 -1.019", "H 2.494 2.107 0.744", "H -0.684 -0.654 -2.877", "H -2.275 -0.925 3.158", "H -1.075 -0.088 2.623"], "held point 1": ["O -0.899 -0.918 1.584", "Ge -1.126 -1.082 -0.199", "O -2.105 0.303 -0.776", "Si 0.772 -1.788 -1.481", "Si 1.165 1.985 -0.967", "F -2.415 -2.317 -0.176", "F -2.693 -0.080 3.044", "O 1.445 0.285 1.926", "H 1.423 0.990 2.593", "H -1.527 1.016 -1.113", "H 1.947 -1.776 -0.587", "H 0.471 -3.162 -1.952", "H 0.902 -0.856 -2.620", "H 1.326 3.468 -0.651", "H -0.168 2.113 -1.718", "H 2.057 1.938 -2.201", "H -1.973 -0.410 2.445", "H 1.419 0.769 1.044", "H -0.023 -0.475 1.803"], "intermediate 2": ["O -1.580 -1.150 -1.375", "Ge -0.563 -1.105 0.079", "O -0.431 0.591 0.664", "Si 1.490 -2.314 -0.097", "Si 2.653 1.360 0.943", "F -1.610 -1.819 1.355", "F -2.044 2.329 0.248", "O -3.602 0.676 -1.301", "H -3.777 1.060 -2.175", "H 0.579 0.891 0.768", "H 2.358 -1.572 -1.035", "H 2.070 -2.384 1.261", "H 1.162 -3.663 -0.614", "H 3.629 0.328 1.489", "H 3.063 2.531 1.826", "H 3.433 1.750 -0.306", "H -1.348 1.599 0.427", "H -3.156 1.387 -0.795", "H -2.328 -0.495 -1.364"], "saddle 2": ["O 0.155 -1.674 1.970", "Ge -0.679 -0.926 0.573", "O -0.111 0.722 0.303", "Si -0.783 -2.391 -1.312", "Si 0.318 1.316 -2.690", "F -2.364 -0.712 1.199", "F 0.975 0.189 3.858", "O 1.064 1.965 2.254", "H 0.421 -1.028 2.660", "H 0.513 2.720 2.516", "H 0.596 -2.583 -1.815", "H -1.636 -1.737 -2.330", "H -1.372 -3.678 -0.872", "H -0.900 1.715 -3.498", "H 1.278 2.420 -3.082", "H 0.847 0.182 -3.544", "H 0.062 0.967 -0.849", "H 0.599 1.540 1.457", "H 1.016 0.994 3.202"], "the products' complex": ["O -0.695 1.286 -1.091", "Ge -0.797 1.240 0.720", "O -2.105 2.302 1.399", "Si 0.456 -0.281 2.068", "Si 2.261 -0.312 -1.738", "F 0.384 2.691 0.802", "F -2.177 -0.192 0.552", "O -1.709 -2.278 -1.058", "H -1.222 0.563 -1.464", "H -2.918 1.779 1.473", "H 0.687 -1.523 1.292", "H -0.352 -0.596 3.273", "H 1.757 0.299 2.482", "H 2.341 0.380 -0.431", "H 2.018 0.672 -2.820", "H 1.175 -1.319 -1.713", "H 3.550 -1.005 -1.993", "H -0.776 -2.186 -1.301", "H -1.877 -1.519 -0.451"], "intermediate 3": ["O 0.062 -1.490 -0.308", "Ge 0.496 0.884 -0.311", "O 0.953 0.513 1.424", "Si -1.871 1.026 -0.655", "Si 2.191 0.200 -1.864", "F 0.923 2.700 -0.171", "F -1.401 -2.537 1.388", "O -0.987 -0.617 3.101", "H -0.242 -1.826 -1.165", "H -1.202 -1.384 2.502", "H -2.569 0.412 0.500", "H -2.289 2.444 -0.794", "H -2.212 0.287 -1.896", "H 2.840 1.386 -2.476", "H 1.578 -0.632 -2.930", "H 3.205 -0.599 -1.132", "H 1.391 1.290 1.808", "H -0.305 -0.135 2.585", "H -0.561 -1.924 0.394"]}, "notes_on_the_results": {"doubts": ["The highest point of the climb is held point 1, and no saddle, so the barrier is only a rough one."]}, "run_times": ["search by a learned potential (OrbMol-v2) plus a model of solvation, 2 runs (13 to 19 atoms): 35 to 894 s each on 16 vCPUs (AMD EPYC).", "convergence of saddles, with the descents to their ends, by B3LYP-D4 in C-PCM water, in PySCF, 9 runs (19 atoms): 253 to 1,694 s each on 8 vCPUs (AMD EPYC, Intel Xeon).", "relaxation of the lowest candidates by B3LYP-D4 in C-PCM water, in PySCF, 7 runs (19 atoms): 93 to 412 s each on 8 vCPUs (AMD EPYC, Intel Xeon).", "vibrations by B3LYP-D4 in C-PCM water, in PySCF, 9 runs (13 to 19 atoms): 110 to 468 s each on 16 vCPUs (AMD EPYC, Intel Xeon).", "def2-TZVPD single points in PySCF, in four functionals in SMD water, and in ωB97M-V also in C-PCM and a vacuum, 17 runs (2 to 19 atoms): 11 to 572 s each on 4 vCPUs (AMD EPYC, Intel Xeon).", "relaxation of the lowest candidates by B3LYP-D4 in C-PCM water, in PySCF, 5 runs (2 to 13 atoms): 12 to 128 s each on 4 vCPUs (AMD EPYC, Intel Xeon).", "search by a learned potential (OrbMol-v2) plus a model of solvation, 4 runs (2 to 10 atoms): 11 to 308 s each on 4 vCPUs (AMD EPYC).", "vibrations by B3LYP-D4 in C-PCM water, in PySCF, 4 runs (2 to 10 atoms): 7 to 150 s each on 4 vCPUs (AMD EPYC)."]}